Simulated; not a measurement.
{"formula": "Mg2HfFeRh4", "space_group": "P4/mmm", "property": "magnetic ground state among collinear orders", "method": {"name": "r²SCAN", "program": "dft", "known_error": "On metals of V to Ni other than oxides and halides in our tests, it told rightly whether a magnet has a net moment or is an antiferromagnet in 82 of 96, made strong magnets' net moments 14% too large on average, and gave moments to 13 of 22 that have no magnetic order. Its competing phases and elements may have used any of our builds. Put on one zero, their energies agreed within 0.13 meV per atom in nine of ten, but about one magnetic run in fifty ended in another state."}, "notes": ["The moments are spins alone, and a site's is that within a sphere whose radius is about 0.4 of its atom's shortest bond.", "A label such as Mg1 counts that element's sites, in the structure's order.", "The values with spin–orbit coupling rest on a further run, with no atom moved and the spins started along c. All the others leave it out.", "The polarisation is averaged over about 0.1 eV.", "Moments that are too large can reverse the polarisation's sign, as they do in iron.", "r²SCAN puts the magnetic metals Cr, Fe and Co too low in energy beside many of their compounds, so one that has been made can seem unstable, most of all where that element is among its competing phases.", "In our tests r²SCAN made most magnetic metals' net moments too large, a few by over half. A weak moment can be several times too large, and even a large one may not be real."], "caution": "Some of these results are doubtful; see the notes after them.", "structure": {"cell": {"a": 4.373, "c": 6.208}, "sites": [["Mg", "1a", 0, 0, 0], ["Mg", "1d", 0.5, 0.5, 0.5], ["Hf", "1b", 0, 0, 0.5], ["Fe", "1c", 0.5, 0.5, 0], ["Rh", "4i", 0, 0.5, 0.2403]], "relaxed_in": "r²SCAN", "starting_structure": "a calculated one from the Open Quantum Materials Database"}, "values": {"magnetic_order": "ferromagnetic", "kind_of_order_is_decided_in_this_method": true, "net_moment_μB_per_formula_unit": 4.28, "magnetisation_T": 0.42, "site_moments_μB": {"Mg1": -0.03, "Hf": -0.1, "Fe": 3.48, "Rh": 0.34}, "spin_polarisation_at_fermi_level_percent": 4, "with_spin_orbit": {"sizes_of_spin_moments_μB": {"Fe": 3.48, "Rh": 0.35}, "net_spin_moment_μB_per_formula_unit": 4.32}, "without_it_on_the_same_k_points": {"sizes_of_spin_moments_μB": {"Fe": 3.48, "Rh": 0.36}, "net_spin_moment_μB_per_formula_unit": 4.33}, "list_of_orders": [{"order": "parallel spins", "energy_meV_per_magnetic_atom": 0}, {"order": "spins opposed in none of the Fe–Fe pairs at 4.37 Å and half at 6.21 Å", "energy_meV_per_magnetic_atom": 58}, {"order": "spins opposed in none of the Fe–Fe pairs at 4.37 Å and all at 6.21 Å", "energy_meV_per_magnetic_atom": 83}, {"order": "spins opposed in half of the Fe–Fe pairs at 4.37 Å and none at 6.21 Å", "energy_meV_per_magnetic_atom": 148}, {"order": "spins opposed in all of the Fe–Fe pairs at 4.37 Å and none at 6.21 Å", "energy_meV_per_magnetic_atom": 155}]}, "ground_state": {"method": "r²SCAN", "program": "dft", "energy_above_hull_meV_per_atom": 12}, "notes_on_the_results": {"notes": ["By their coarse meshes of k-points, the list's energies can be several meV off.", "This is the lowest state found from nine collinear starts. The list's distances and energies, per Fe, are from rougher runs with fewer k-points, on the structure relaxed from parallel spins. With the full k-points, and relaxed only where that promised a gain, the best other state of short period (spins opposed in none of the pairs at 4.37 Å and all at 6.21 Å) lies 77 meV per Fe higher. An order that turns over less often, as with two layers up and two down, or unevenly, as with one spin in four, lies closer to parallel spins, at +58 meV per Fe in the rougher runs, but isn't counted as the best other state. The list leaves out further states, from +183 up."]}}